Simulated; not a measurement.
{"formula": "SrCrF4", "space_group": "I4/mcm", "property": "magnetic ordering temperature, exchange couplings and magnons", "method": {"name": "r²SCAN+U (U = 1 eV on Cr) fit to collinear orders' energies, with a classical Monte Carlo", "program": "The DFT code and UppASD 6.0.2", "known_error": "On oxides and fluorides with a U it was mostly too low, and came within a quarter of the measured ordering temperature for 7 of 9 in our first test but only 1 of 11 in a second, where it gave 0.1 to 2 times the measured one, and it was far too high for a ferromagnetic iodide."}, "notes": ["These values belong to the calculated collinear order, which may well not be the real one, and another order would have others.", "The couplings are from the energies of collinear orders, with the relaxed crystal held. 14 runs were made, in cells of up to 24 atoms. The k-meshes have 30 to 75 points.", "The Curie–Weiss temperature is much rougher than an ordering temperature, and can have the wrong sign where couplings compete.", "A coupling's neighbours are the number of such pairs that an atom of its first site has, on average.", "With the same couplings, quantum spins S would have mean-field and Curie–Weiss temperatures (S + 1)/S times as large as these classical ones.", "With a U the couplings and magnons may still be too strong. Classical spins order too low, which can hide that in the temperature.", "The remaining notes are on the crystal's structure and ground state.", "In our tests on five chlorides and bromides, the gap in r²SCAN with a U was up to 1.5 eV too narrow. We have tested no fluoride, whose gap may be several eV too narrow.", "r²SCAN+U can choose the wrong magnetic order, or give one to a crystal that really has none.", "With a U, an order of the d orbitals can distort a crystal far more than it really does."], "caution": "The crystal's structure or ground state is in some doubt; see the notes after the results.", "structure": {"cell": {"a": 5.688, "c": 10.878}, "sites": [["Sr", "4a", 0, 0, 0.25], ["Cr", "4d", 0, 0.5, 0.5], ["F", "16l", 0.176, 0.676, 0.126]], "relaxed_in": "r²SCAN+U (U = 1 eV on Cr)", "starting_structure": "a calculated one from the Materials Project"}, "values": {"curie_temperature_K": 4.7, "mean_field_temperature_K": 8.0, "curie_weiss_temperature_K": 8.0, "model_keeps_the_order": true, "magnon_bandwidth_meV": 2.1, "spin_wave_stiffness_meV_Å2": 2.1, "exchange_stiffness_pJ_per_m": 0.04, "mean_spins_with_what_they_induce_μB": {"Cr": 4.0}, "chief_couplings": [{"pair": "Cr–Cr", "distance_Å": 4.02, "neighbours": 4, "J_meV": 0.51}, {"pair": "Cr–Cr", "distance_Å": 5.44, "neighbours": 2, "J_meV": 0.03}, {"pair": "Cr–Cr", "distance_Å": 5.69, "neighbours": 4, "J_meV": 0.0}, {"pair": "Cr–Cr", "distance_Å": 6.76, "neighbours": 8, "J_meV": 0.0}, {"pair": "Cr–Cr", "distance_Å": 7.87, "neighbours": 8, "J_meV": 0.0}, {"pair": "Cr–Cr", "distance_Å": 8.04, "neighbours": 2, "J_meV": -0.02}]}, "ground_state": {"method": "r²SCAN+U", "program": "dft", "energy_above_hull_meV_per_atom": 0, "magnetic_order": "ferromagnetic", "kind_of_order_is_decided_in_this_method": false}, "notes_on_the_results": {"notes": ["They are fitted to E = −Σ J e·e over pairs of unit vectors, so a positive J favours parallel spins. There are 7 couplings, out to 8.0 Å, which take in those of longer bonds. The fit misses the energies by 0.00 meV per spin, where those energies span 2.1 meV per spin.", "All of one atom's couplings add up to: Cr +2.07 meV.", "In the model this order is stable against every small turn, so no spiral, canting or other order lies lower.", "The magnons are from linear spin-wave theory without anisotropy. Their stiffness is the geometric mean of three principal values that run from 0.62 to 3.8 meV Å².", "The remaining notes are on the crystal's structure and ground state.", "The crystal's relaxation moved far from the starting structure.", "Learned potentials relaxed some other structures of this formula and put them higher, and DFT didn't calculate them, so one may still be lower.", "The lowest calculated mixture of competing phases rests on the fitted energy of Cr, with which that metal's compounds are usually off by 0.1 eV for each of its atoms, and seldom by over 0.3. Alloys and other metal-rich compounds of Cr are left out in r²SCAN+U, and one of them might lower the mixture.", "The magnetic order is undecided, since the lowest states are too close to rank with confidence.", "The gap depends on the order: in r²SCAN+U and on the same k-points, another state, with opposed spins and no net moment, has a gap that is 0.18 eV wider."]}, "run_times": {"this_property": ["r²SCAN+U single point, 13 runs (spin-polarised): from 11 s (12 atoms, 75 k-points) to 33 s (24 atoms, 30 k-points) on 4 vCPUs (AMD EPYC), summing to 4.9 min.", "r²SCAN+U single point (24 atoms, 30 k-points, spin-polarised): 12 s on 16 vCPUs (AMD EPYC).", "UppASD, classical Heisenberg Monte Carlo temperature scan with the model's ground state and spin waves (2 spins and 28 couplings per cell, supercells of some thousands of spins): 20 s on 16 vCPUs (AMD EPYC).", "Together these used 28 vCPU-minutes."]}}